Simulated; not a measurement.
{"material": "amorphous SiO₂/largely crystalline HfO₂ with an oxide layer of 50% Ce and 50% Ge", "family": "dipole layers between amorphous silica and largely crystalline hafnia", "design": {"dopant": "Ge", "codopant": "Ce", "share": 50}, "added_cations_1e14_per_cm2": {"Ce": 3.63, "Ge": 3.63}, "method": "Learned potentials made this structure. NEP89 quenched the two films, and PET-MAD relaxed them, and then, with every mass set to 25 u, melted the middle of the stack at 5000 K, held it at 3200 K for 4.5 ps, cooled it to 1400 K in 9 ps and then to 100 K, and relaxed it. r²SCAN at 500 eV (PAW, Γ point, dipole correction) then relaxed it for up to 12 steps, towards 0.12 eV/Å. Atoms tagged 0 stayed where the potentials put them, and those tagged 2 moved as one body. The undoped stacks' and crystalline oxides' values were calculated beforehand in the DFT code, with the same PAW files. A threshold shift is the vacuum step of a blank, which is the same stack with a layer of HfO₂, less this stack's.", "check_against_measurements": "This method missed its check: for six elements, differences between mean shifts were 0.32 V off, where 0.25 was allowed and predicting no change gives 0.44. That supports a large change's direction, and not its size. The other quantities are unchecked. No measured shift was compared for Ce. No measured shift was compared for Ge.", "limits": "There is no silicon channel, gate metal or fixed charge, and the layer was put at the interface by hand. The potentials have no explicit long-range electrostatics. PET-MAD's energies favour large dipoles more than r²SCAN's do, so it probably exaggerates differences between layers. The slab's free faces can set its gap. The melt's height is fixed by an assumed volume for each oxide, which the added thickness mostly repeats.", "note": "This is one small glass. Its step scatters from glass to glass by 0.6 to 1.2 V, depending on the layer, so only the mean of many is a prediction. A state's shares are as the DFT code divides it among the atoms, and another division would give other shares.", "zero_of_the_shifts": "The blank only adds HfO₂ to HfO₂, which should shift nothing, yet its vacuum step lies 0.26 ± 0.05 V from that of the stack with no layer, for an unknown cause. So the zero of these shifts is unsure by about that much, and those from the blank were mostly more negative than the measured ones.", "threshold_shift_of_all_cells_V": {"mean": -0.392, "standard_error": 0.061, "cells": 122, "mean_from_the_stack_with_no_layer": -0.126}, "left_out_of_the_mean_because": "the gap was under 0.2 eV", "r2SCAN": {"vacuum_step_hafnia_less_silica_eV": -0.261, "slab_gap_eV": 0.069, "highest_filled_state_shares": {"O": 0.95, "Si": 0.0, "Hf": 0.05, "Ge": 0.0, "Ce": 0.0}, "lowest_empty_state_shares": {"O": 0.03, "Si": 0.0, "Hf": 0.0, "Ge": 0.0, "Ce": 0.96}, "threshold_shift_V": -0.535, "largest_force_left_eV_per_angstrom": 0.116, "dopants": {"Ce": {"effective_coordination_number": 4.43, "oxygen_bond_angstrom": 2.194, "share_of_its_oxygens_on_Si": 0.44, "share_of_its_oxygens_on_Hf": 0.28}, "Ge": {"effective_coordination_number": 3.95, "oxygen_bond_angstrom": 1.756, "share_of_its_oxygens_on_Si": 0.4, "share_of_its_oxygens_on_Hf": 0.33}}, "Si_O_Si_bridges": 40, "oxygens_on_one_Si": 16, "O_O_bonds": 0}, "structure_from_the_learned_potentials": {"cell_angstrom": [10.5, 10.5, 29.0], "elements": "O Si O O Si O O O Si O O O Si Si O O Si O O Si Si Si O O O O O O O Si Si O O Si O Si Si O Si O O O O O O O Si O O Si O Si O Si O Si O O O Si O O O Si O O Si Si O O O O O O Hf O O Hf O Hf O Hf O O Hf O O O O O O Hf O O Hf Hf O O Hf O Hf O O O O O O Hf Hf Hf O Hf O Hf Hf O Hf O O O O Hf O O O Hf Hf O O Hf O O O Hf O O Hf O O O Hf O O O Ge Ge O O O O O O O Ce O Ce Ce O O O O O Ge O Ce O Ge O", "tags": "111010011110011110000000011011011100110100001000111110100110100100001011222122221211212122112121111122112111112221121122112212211222121112221221111111111111111111111111", "positions_angstrom": [[9.212, 9.553, 10.281], [0.808, 9.463, 14.867], [5.934, 6.109, 8.976], [5.727, 4.44, 7.15], [4.869, 8.782, 11.169], [9.86, 3.636, 5.75], [4.069, 10.345, 7.489], [8.385, 2.867, 17.247], [8.666, 4.457, 17.096], [8.97, 3.775, 11.151], [5.449, 10.275, 11.086], [3.89, 1.062, 5.146], [5.192, 7.603, 5.934], [5.868, 1.278, 10.745], [0.847, 5.624, 10.217], [3.2, 5.844, 9.042], [1.68, 6.439, 9.098], [2.062, 2.992, 5.499], [9.553, 6.292, 5.908], [6.739, 4.906, 8.308], [4.602, 10.347, 5.944], [10.162, 10.208, 6.376], [0.714, 2.523, 7.686], [4.682, 3.587, 5.062], [3.867, 2.398, 7.405], [0.18, 5.136, 12.816], [2.328, 1.987, 12.043], [0.279, 1.008, 5.579], [8.924, 2.313, 8.92], [8.438, 8.572, 9.245], [3.622, 2.554, 5.785], [1.848, 7.993, 9.621], [6.893, 3.834, 9.508], [7.117, 6.986, 11.68], [6.201, 0.14, 6.111], [4.479, 6.776, 8.778], [1.948, 8.538, 11.161], [0.534, 1.563, 10.155], [4.22, 1.172, 8.431], [2.71, 5.354, 12.051], [7.399, 4.626, 5.174], [4.439, 8.884, 5.236], [8.222, 4.952, 7.621], [5.248, 6.187, 5.14], [5.633, 1.401, 9.128], [1.017, 6.368, 7.616], [5.783, 4.693, 5.557], [9.318, 7.638, 8.244], [6.584, 5.52, 12.03], [1.207, 5.858, 11.815], [3.079, 1.009, 9.601], [1.99, 1.086, 10.789], [1.397, 10.076, 11.219], [8.778, 4.847, 6.074], [7.85, 10.106, 13.019], [7.301, 9.563, 6.614], [8.658, 9.953, 5.835], [10.244, 4.905, 16.727], [5.918, 8.005, 12.074], [10.303, 7.266, 7.0], [7.487, 1.611, 10.939], [10.142, 0.188, 7.93], [4.367, 7.405, 7.305], [8.064, 2.944, 10.129], [7.586, 9.566, 8.216], [0.325, 8.695, 6.346], [10.347, 1.604, 8.698], [0.586, 2.57, 6.071], [1.088, 7.489, 12.031], [6.732, 8.081, 6.211], [7.722, 7.488, 10.247], [4.642, 8.081, 9.735], [8.811, 9.402, 21.923], [5.312, 6.68, 22.123], [1.813, 8.154, 23.508], [3.802, 8.086, 19.528], [3.554, 1.758, 23.932], [0.059, 0.317, 22.402], [5.305, 4.15, 21.926], [0.059, 5.566, 22.409], [7.05, 7.995, 20.256], [5.314, 8.153, 23.513], [2.784, 2.688, 17.349], [2.213, 3.322, 14.403], [7.06, 0.316, 22.41], [6.33, 8.321, 17.966], [7.058, 1.755, 23.938], [9.981, 9.001, 13.985], [0.062, 9.449, 23.876], [1.81, 6.679, 22.121], [7.484, 5.395, 16.479], [7.148, 6.576, 18.728], [1.808, 1.43, 22.116], [5.207, 5.702, 18.298], [8.806, 2.902, 23.513], [2.06, 9.255, 19.747], [3.694, 0.065, 20.293], [2.195, 0.128, 18.294], [5.812, 9.407, 16.303], [3.458, 5.37, 20.226], [1.806, 2.902, 23.51], [7.065, 9.449, 23.886], [1.788, 5.04, 18.276], [4.548, 9.449, 14.78], [3.561, 7.01, 23.932], [5.642, 2.654, 18.621], [3.504, 2.814, 20.064], [5.143, 4.269, 19.803], [3.766, 1.468, 18.614], [3.346, 6.576, 18.074], [0.058, 1.755, 23.933], [3.56, 5.566, 22.407], [8.811, 6.68, 22.122], [1.769, 4.103, 16.364], [1.773, 3.885, 19.928], [8.809, 1.433, 22.12], [10.493, 6.195, 18.554], [3.972, 8.039, 16.788], [3.564, 9.452, 23.884], [0.063, 7.007, 23.937], [0.542, 2.512, 19.222], [8.67, 9.342, 19.804], [5.317, 9.4, 21.927], [5.31, 1.429, 22.124], [1.472, 7.638, 18.619], [8.813, 8.153, 23.51], [7.059, 5.565, 22.411], [0.296, 5.411, 20.308], [2.817, 5.744, 16.205], [3.559, 0.316, 22.406], [7.049, 4.198, 23.887], [1.816, 9.401, 21.923], [5.075, 2.379, 11.56], [5.306, 2.904, 23.512], [7.024, 0.144, 20.179], [0.112, 10.036, 20.094], [5.464, 9.232, 19.745], [8.8, 4.152, 21.929], [7.064, 7.006, 23.938], [1.806, 4.151, 21.927], [7.119, 1.408, 17.883], [0.052, 4.198, 23.883], [3.555, 4.201, 23.884], [6.776, 5.334, 20.295], [1.022, 2.036, 14.236], [9.4, 3.965, 12.833], [9.087, 7.675, 18.704], [0.426, 2.337, 15.871], [5.218, 0.094, 18.091], [7.264, 8.278, 15.311], [10.139, 2.333, 13.129], [8.683, 5.134, 18.601], [4.623, 6.688, 14.337], [6.5, 5.586, 14.38], [0.368, 9.885, 16.334], [3.867, 3.682, 12.737], [0.224, 1.055, 17.75], [8.705, 0.202, 18.27], [5.246, 3.904, 14.217], [6.799, 0.618, 16.167], [1.224, 0.312, 13.976], [8.274, 4.285, 14.054], [8.232, 8.67, 13.955], [3.402, 8.714, 11.833], [9.531, 0.211, 11.989], [1.925, 8.301, 14.722], [3.63, 7.952, 15.031], [8.198, 7.234, 12.923]]}, "structure_after_r2SCAN": {"cell_angstrom": [10.5, 10.5, 29.0], "elements": "O Si O O Si O O O Si O O O Si Si O O Si O O Si Si Si O O O O O O O Si Si O O Si O Si Si O Si O O O O O O O Si O O Si O Si O Si O Si O O O Si O O O Si O O Si Si O O O O O O Hf O O Hf O Hf O Hf O O Hf O O O O O O Hf O O Hf Hf O O Hf O Hf O O O O O O Hf Hf Hf O Hf O Hf Hf O Hf O O O O Hf O O O Hf Hf O O Hf O O O Hf O O Hf O O O Hf O O O Ge Ge O O O O O O O Ce O Ce Ce O O O O O Ge O Ce O Ge O", "tags": "111010011110011110000000011011011100110100001000111110100110100100001011222122221211212122112121111122112111112221121122112212211222121112221221111111111111111111111111", "positions_angstrom": [[9.216, 9.564, 10.289], [0.827, 9.399, 14.86], [5.939, 6.113, 8.97], [5.727, 4.44, 7.15], [4.853, 8.76, 11.186], [9.86, 3.636, 5.75], [4.069, 10.345, 7.489], [8.379, 2.769, 17.288], [8.68, 4.353, 17.112], [9.002, 3.69, 11.129], [5.396, 10.271, 11.118], [3.89, 1.062, 5.146], [5.192, 7.603, 5.934], [5.843, 1.263, 10.753], [0.822, 5.617, 10.205], [3.199, 5.84, 9.036], [1.676, 6.43, 9.099], [2.062, 2.992, 5.499], [9.553, 6.292, 5.908], [6.739, 4.906, 8.308], [4.602, 10.347, 5.944], [10.162, 10.208, 6.376], [0.714, 2.523, 7.686], [4.682, 3.587, 5.062], [3.867, 2.398, 7.405], [0.128, 5.117, 12.796], [2.315, 1.964, 12.036], [0.279, 1.008, 5.579], [8.906, 2.276, 8.903], [8.436, 8.573, 9.242], [3.622, 2.554, 5.785], [1.837, 7.984, 9.622], [6.896, 3.819, 9.497], [7.123, 6.975, 11.683], [6.201, 0.14, 6.111], [4.479, 6.776, 8.778], [1.931, 8.513, 11.167], [0.523, 1.545, 10.16], [4.22, 1.172, 8.431], [2.667, 5.355, 12.053], [7.399, 4.626, 5.174], [4.439, 8.884, 5.236], [8.222, 4.952, 7.621], [5.248, 6.187, 5.14], [5.634, 1.366, 9.128], [1.017, 6.368, 7.616], [5.783, 4.693, 5.557], [9.318, 7.638, 8.244], [6.624, 5.5, 12.01], [1.167, 5.847, 11.809], [3.062, 1.004, 9.582], [1.989, 1.074, 10.78], [1.392, 10.061, 11.215], [8.778, 4.847, 6.074], [7.885, 10.069, 13.007], [7.301, 9.563, 6.614], [8.658, 9.953, 5.835], [10.261, 4.794, 16.747], [5.924, 7.993, 12.074], [10.303, 7.266, 7.0], [7.47, 1.576, 10.936], [10.142, 0.188, 7.93], [4.367, 7.405, 7.305], [8.048, 2.903, 10.117], [7.586, 9.566, 8.216], [0.325, 8.695, 6.346], [10.347, 1.604, 8.698], [0.586, 2.57, 6.071], [1.029, 7.482, 12.016], [6.732, 8.081, 6.211], [7.726, 7.503, 10.25], [4.642, 8.076, 9.741], [8.833, 9.291, 21.96], [5.334, 6.568, 22.159], [1.835, 8.042, 23.545], [3.827, 7.991, 19.543], [3.576, 1.647, 23.968], [0.08, 0.206, 22.438], [5.327, 4.039, 21.962], [0.081, 5.455, 22.446], [7.063, 7.903, 20.298], [5.336, 8.042, 23.549], [2.808, 2.572, 17.344], [2.208, 3.255, 14.401], [7.082, 0.204, 22.446], [6.354, 8.227, 17.994], [7.08, 1.644, 23.974], [9.985, 8.985, 13.958], [0.084, 9.338, 23.912], [1.832, 6.568, 22.157], [7.517, 5.278, 16.441], [7.165, 6.49, 18.798], [1.83, 1.318, 22.153], [5.232, 5.587, 18.329], [8.828, 2.791, 23.55], [2.076, 9.152, 19.789], [3.719, -0.034, 20.316], [2.205, 0.018, 18.325], [5.814, 9.318, 16.35], [3.477, 5.269, 20.25], [1.828, 2.79, 23.546], [7.087, 9.338, 23.922], [1.818, 4.946, 18.301], [4.547, 9.365, 14.82], [3.583, 6.898, 23.968], [5.655, 2.542, 18.663], [3.51, 2.719, 20.078], [5.165, 4.16, 19.841], [3.776, 1.371, 18.642], [3.367, 6.474, 18.129], [0.08, 1.643, 23.97], [3.582, 5.455, 22.444], [8.833, 6.568, 22.158], [1.789, 4.017, 16.411], [1.791, 3.801, 19.971], [8.831, 1.321, 22.156], [10.512, 6.097, 18.584], [3.987, 7.926, 16.815], [3.586, 9.34, 23.92], [0.085, 6.896, 23.973], [0.574, 2.445, 19.216], [8.698, 9.249, 19.839], [5.339, 9.289, 21.964], [5.332, 1.317, 22.16], [1.49, 7.532, 18.67], [8.835, 8.042, 23.546], [7.081, 5.454, 22.447], [0.308, 5.316, 20.329], [2.835, 5.654, 16.213], [3.581, 0.204, 22.443], [7.071, 4.086, 23.923], [1.838, 9.289, 21.959], [5.05, 2.394, 11.515], [5.328, 2.792, 23.548], [7.041, 0.051, 20.188], [0.138, 9.933, 20.115], [5.478, 9.145, 19.789], [8.822, 4.041, 21.965], [7.085, 6.894, 23.974], [1.828, 4.039, 21.963], [7.13, 1.292, 17.935], [0.073, 4.086, 23.919], [3.577, 4.089, 23.92], [6.801, 5.222, 20.327], [1.017, 1.975, 14.268], [9.389, 3.904, 12.814], [9.112, 7.579, 18.751], [0.417, 2.252, 15.886], [5.227, -0.004, 18.103], [7.28, 8.192, 15.31], [10.156, 2.273, 13.117], [8.686, 5.053, 18.6], [4.628, 6.622, 14.323], [6.52, 5.522, 14.405], [0.374, 9.782, 16.326], [3.825, 3.657, 12.758], [0.251, 0.948, 17.771], [8.755, 0.124, 18.312], [5.241, 3.846, 14.191], [6.848, 0.501, 16.205], [1.22, 0.256, 13.961], [8.268, 4.169, 14.04], [8.242, 8.625, 13.971], [3.383, 8.665, 11.842], [9.556, 0.181, 12.01], [1.936, 8.235, 14.698], [3.635, 7.86, 15.065], [8.217, 7.227, 12.908]]}, "run_times": ["melt and quench of 2 cells with the learned potential PET-MAD, 64 runs (168 atoms): 2,917 to 5,629 s each on 4 vCPUs (AMD EPYC, Intel Xeon).", "r²SCAN relaxation, 128 runs (168 atoms): 474 to 12,619 s each on 16 vCPUs (AMD EPYC, Intel Xeon).", "HSE06 single point, 4 runs (168 atoms): 518 to 1,249 s each on 16 vCPUs (AMD EPYC, Intel Xeon)."]}